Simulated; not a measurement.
{"formula": "CuMgZn2S4", "space_group": "I-42m", "property": "Bader charges", "method": {"name": "r²SCAN, with Bader's analysis of the density", "program": "our DFT code", "known_error": "In our tests on over 100 crystals, our DFT code's and VASP's mean charges of an element differed by 0.01 e in the median, and by about 0.3 e at most, in perchlorates, where our DFT code's match a calculation with all the electrons."}, "notes": ["A Bader charge is not an oxidation state: in a salt it's usually smaller, and in an alloy it also counts how the atoms share the space.", "Our own script averages the atoms' charges, and gives any maximum of the density on a bond between two like atoms of a non-metal or metalloid to those atoms.", "Electrons between the atoms, as in an electride, count as an atom's unless the density has a maximum there."], "caution": "The crystal's structure or ground state is in some doubt; see the notes after the results.", "structure": {"cell": {"a": 5.368, "c": 11.012}, "sites": [["Cu", "2a", 0, 0, 0], ["Mg", "2b", 0, 0, 0.5], ["Zn", "4d", 0, 0.5, 0.25], ["S", "8i", 0.2375, 0.2375, 0.1276]], "relaxed_in": "r²SCAN", "starting_structure": "a calculated one from the Alexandria database"}, "values": {"mean_charges_e": {"Cu": 0.67, "Mg": 1.67, "Zn": 0.95, "S": -1.06}, "mean_basin_volumes_Å3": {"Cu": 13.5, "Mg": 6.3, "Zn": 13.1, "S": 28.1}}, "ground_state": {"method": "r²SCAN", "program": "our DFT code", "energy_above_hull_meV_per_atom": 91, "magnetic_order": "ferromagnetic", "kind_of_order_is_decided_in_this_method": false}, "notes_on_the_results": {"notes": ["The remaining notes are on the crystal's structure and ground state.", "The magnetic order is undecided, since the lowest states are too close to rank with confidence. DFT often gives a metal weak moments that the real one lacks, so this one's may not be real."]}, "run_times": {"this_property": ["Our DFT code, r²SCAN single point with Bader charges (8 atoms, 600 k-points, spin-polarised): 71 s on 4 vCPUs (AMD EPYC)."]}}